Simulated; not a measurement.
{"formula": "La4Cu6MnS10", "space_group": "P-1", "property": "a calculation that gave no result", "of": "the band gap in LAK, TASK, mTASK or HLE17, semilocal stand-ins for a hybrid", "method": {"name": "a meta-GGA made for gaps, starting from the crystal as relaxed in r²SCAN", "program": "VASP 6.6.1", "settings": {"functional": "LAK"}, "in_general": "Each meta-GGA is self-consistent on the ground state's structure and magnetic order, without spin–orbit coupling. Against measured gaps, our mean signed errors for s–p semiconductors and for insulators over 4.5 eV were: TASK +0.1 and −0.5 eV, mTASK +0.4 and +0.5, LAK −0.2 and −2.4, HLE17 −0.3 and −1.7, and r²SCAN −0.6 and −2.5. All were low for oxides with empty d shells, and TASK averaged −0.7 in oxides and fluorides. VASP gives the levels, and our own scripts find the band edges. Any check in GPAW calls Libxc through a wrapper of our own for LAK and HLE17, and makes some of its PAW files afresh."}, "notes": ["Its times may leave out other runs that it had begun."], "structure": {"cell": {"a": 6.604, "b": 7.301, "c": 8.822, "alpha": 83.56, "beta": 74.3, "gamma": 89.86}, "sites": [["La", "2i", 0.2234, 0.426, 0.6722], ["La", "2i", 0.4421, 0.0899, 0.2523], ["Cu", "2i", 0.057, 0.8391, 0.5492], ["Cu", "2i", 0.1671, 0.4041, 0.0734], ["Cu", "2i", 0.2764, 0.7039, 0.1543], ["Mn", "1a", 0, 0, 0], ["S", "2i", 0.0293, 0.9142, 0.283], ["S", "2i", 0.1802, 0.4069, 0.3315], ["S", "2i", 0.1804, 0.6924, 0.9187], ["S", "2i", 0.372, 0.2056, 0.9258], ["S", "2i", 0.41, 0.7707, 0.4997]], "relaxed_in": "r²SCAN", "starting_structure": "a measured one from the Crystallography Open Database"}, "notes_on_the_results": {"notes": ["It was stopped before it finished."]}, "run_times": {"this_calculation": ["VASP, LAK ground state and band-edge search, including its r²SCAN start, unfinished (42 atoms, 18 k-points, spin-polarised): 20 h on 16 vCPUs (AMD EPYC)."]}}